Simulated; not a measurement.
{"formula": "MgIn2Te4", "space_group": "I-4", "property": "band gap", "method": {"name": "HSE06, without phonons or spin–orbit coupling, but for the values that name the coupling", "program": "dft", "known_error": "In our tests on 150 semiconductors to which it gave 1 to 4 eV, HSE06 missed the measured gap by 0.3 eV on average, and was up to about 1 eV too narrow in ionic ones."}, "notes": ["The change that spin–orbit coupling makes to the gap is from HSE06 made self-consistent with it.", "In our tests on 16 gaps under 4 eV, HSE06 with the coupling was 0.2 eV narrower than measured on average, and it can be 1 eV narrower in an ionic crystal."], "values": {"band_gap_eV": 2.03, "gap_type": "direct", "valence_top_at": "Γ", "conduction_bottom_at": "Γ", "least_direct_gap_eV": 2.03, "band_gap_with_spin_orbit_eV": 1.72, "least_direct_gap_with_spin_orbit_eV": 1.72}, "structure": {"cell": {"a": 6.28, "c": 12.486}, "sites": [["Mg", "2a", 0, 0, 0], ["In", "2b", 0, 0, 0.5], ["In", "2c", 0, 0.5, 0.25], ["Te", "8g", 0.2273, 0.273, 0.6359]], "relaxed_in": "r²SCAN+rVV10", "starting_structure": "a calculated one from the Materials Project"}, "ground_state": {"method": "r²SCAN+rVV10", "program": "dft", "energy_above_hull_meV_per_atom": 0, "band_gap_eV": 1.7, "band_gap_with_spin_orbit_eV": 1.43, "magnetic_order": "none"}, "run_times": {"this_property": ["HSE06 single point with band energies (7 atoms, 4×4×4 k-mesh, bands at 2 k-points): 37 s on 16 vCPUs (AMD EPYC).", "HSE06 single point (7 atoms, 16 k-points): 12 s on 16 vCPUs (AMD EPYC).", "HSE06+SOC single point (7 atoms, 16 k-points): 40 s on 16 vCPUs (AMD EPYC).", "Together these used 24 vCPU-minutes."]}}